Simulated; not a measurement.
{"formula": "K2NaCdF6", "space_group": "P2_1/c", "property": "relaxed structure and formation energy", "method": {"name": "r²SCAN", "program": "dft", "known_error": "On oxides and halides in our tests, it missed measured formation enthalpies by 0.07 eV per atom and volumes by 1% on average. Its competing phases and elements may have used any of our builds. Put on one zero, their energies agreed within 0.13 meV per atom in nine of ten, but about one magnetic run in fifty ended in another state."}, "notes": ["A learned potential took the relaxation's first steps, and DFT finished it. No distortion of lower symmetry was looked for, except any that an order of spins or orbitals brings, so the crystal may be unstable against one.", "The hull is built from a list of measured and predicted phases of these elements, in the same method. Most of those were relaxed by a learned potential and then loosely by DFT, which in a few left the potential's cell as it was.", "The states at the Fermi level are averaged over about 0.1 eV.", "A label such as F1 counts that element's sites, in the structure's order.", "The formation energy is relative to bcc K, bcc Na, hcp Cd and F₂ molecules.", "Our list of phases has no other structure of this formula, so none was compared.", "Without a U, r²SCAN can turn an insulating oxide or halide with moments into a metal.", "r²SCAN can give a metal moments that are too large, or that the real one lacks, and can choose the wrong order."], "values": {"formation_energy_eV_per_atom": -2.547, "energy_above_hull_meV_per_atom": 11, "cohesive_energy_eV_per_atom": 3.46, "band_gap_eV": 0.0, "states_at_fermi_level_per_eV_per_atom": 0.72, "unenhanced_sommerfeld_coefficient_mJ_per_K2_per_mol_of_atoms": 1.69, "density_g_per_cm3": 3.47, "volume_Å3_per_atom": 15.68, "magnetic_order": "ferromagnetic", "kind_of_order_is_decided_in_this_method": true, "net_moment_μB_per_formula_unit": 1.0, "dimensions_of_bonding": 3, "is_polar": false, "nearest_neighbours_Å": {"Cd–F": 2.12, "Na–F": 2.23, "K–F": 2.68}, "neighbours": {"K": "10 F (8 at 2.68 to 2.97 and 2 at 3.38 to 3.39 Å) [2 more F at 3.59 to 3.60 Å]", "Na": "6 F (2 at 2.23, 2 at 2.24 and 2 at 2.25 Å) [NaF₆ octahedron]", "Cd": "6 F (2 at 2.12 and 4 at 2.13 Å) [CdF₆ octahedron]", "F1": "1 Cd at 2.13 Å, 1 Na at 2.24 Å and 3 K (1 at 2.69, 1 at 2.93 and 1 at 2.97 Å)", "F2": "1 Cd at 2.13 Å, 1 Na at 2.25 Å and 3 K (1 at 2.68, 1 at 2.93 and 1 at 2.97 Å)", "F3": "1 Cd at 2.12 Å, 1 Na at 2.23 Å and 4 K (2 at 2.68 to 2.76 and 2 at 3.38 to 3.39 Å)"}, "shortest_distances_of_other_pairs_Å": {"K–Na": 3.54, "K–Cd": 3.54}, "lowest_mixture_of_other_formulas": [{"formula": "KCdF3", "space_group": "Pnma", "share_of_atoms": 0.5, "formation_energy_eV_per_atom": -2.707, "structure_is_from": "the Materials Project"}, {"formula": "KF2", "space_group": "I4/mmm", "share_of_atoms": 0.3, "formation_energy_eV_per_atom": -2.048, "structure_is_from": "our own calculations"}, {"formula": "NaF", "space_group": "Fm-3m", "share_of_atoms": 0.2, "formation_energy_eV_per_atom": -2.951, "structure_is_from": "the Materials Project"}], "energy_above_that_mixture_meV_per_atom": 11}, "structure": {"cell": {"a": 6.04, "b": 6.076, "c": 10.461, "beta": 125.2}, "sites": [["K", "4e", 0.2425, 0.036, 0.7496], ["Na", "2a", 0, 0, 0], ["Cd", "2d", 0.5, 0, 0.5], ["F", "4e", 0.1859, 0.2075, 0.4659], ["F", "4e", 0.2601, 0.7191, 0.4649], ["F", "4e", 0.3222, 0.0161, 0.2563]], "relaxed_in": "r²SCAN", "before_relaxation": {"source": "a calculated one from the Alexandria database", "space_group": "P2_1/c", "cell": {"a": 6.151, "b": 6.243, "c": 10.671, "beta": 125.1}, "sites": [["K", "4e", 0.2418, 0.0408, 0.7495], ["Na", "2a", 0, 0, 0], ["Cd", "2d", 0.5, 0, 0.5], ["F", "4e", 0.1787, 0.2019, 0.463], ["F", "4e", 0.2615, 0.7166, 0.4608], ["F", "4e", 0.3295, 0.0229, 0.2568]]}}, "notes_on_the_results": {"notes": ["Through its 6 F, Na shares corners with 6 Cd. Through its 6 F, Cd shares corners with 6 Na. That count leaves out K.", "The relaxed crystal is itself among the listed phases, one from Alexandria."]}, "run_times": {"relaxation_and_ground_state": ["The learned potential PET-MAD, first guess at the structure, which DFT may not use (20 atoms): 13 s on 4 vCPUs (AMD EPYC).", "r²SCAN single point (20 atoms, 36 k-points, spin-polarised): 16 s on 4 vCPUs (Intel Xeon).", "r²SCAN single point, 18 runs: from 8 s (20 atoms, 96 k-points, light settings) to 2.7 min (80 atoms, 64 k-points, spin-polarised) on 16 vCPUs (Intel Xeon), summing to 15 min.", "r²SCAN relaxation (20 atoms, 108 k-points, spin-polarised, 5 steps): 40 s on 16 vCPUs (Intel Xeon).", "r²SCAN single point with band energies, 2 runs (20 atoms, 256 k-points, spin-polarised): 74 s (bands at 40 k-points) and 2.1 min (bands at 209 k-points) on 16 vCPUs (Intel Xeon).", "Together these used 5.0 vCPU-hours."]}}